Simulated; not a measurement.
{"formula": "Mg2GeS4", "space_group": "I-42m", "property": "effective masses", "method": {"name": "r²SCAN without spin–orbit coupling or phonons, as the bare bands' conductivity masses, averaged over each edge's carriers at 300 K", "program": "The DFT code and BoltzTraP2 26.3.1", "known_error": "In our tests against HSE06 with spin–orbit coupling, r²SCAN's mean masses were 8% off for the electrons of 12 semiconductors and 13% off for the holes of nine, which were mostly too light."}, "notes": ["A carrier's mass is the harmonic mean over directions.", "The distance to the next band is the least at one k-point, among the states within 0.1 eV of the edge.", "Coordinates of k are in the reciprocal axes of the conventional cell.", "The remaining notes are on the crystal's structure and ground state.", "The gap in r²SCAN is typically 20 to 30% too narrow, by our tests."], "caution": "The crystal's structure or ground state is in some doubt; see the notes after the results.", "values": {"electron_mass_mₑ": 0.85, "electron_masses_by_direction_mₑ": {"in the ab plane": 0.99, "along c": 0.67}, "electron_density_of_states_mass_mₑ": 0.82, "effective_density_of_conduction_states_at_300_K_per_cm3": 1.9e+19, "conduction_bottom_at": "zone-boundary point k = (0, 0, 1)", "distance_to_the_next_conduction_band_eV": 1.15, "hole_mass_mₑ": 2.5, "hole_masses_by_direction_mₑ": {"in the ab plane": 2.0, "along c": 5.7}, "hole_density_of_states_mass_mₑ": 6.1, "effective_density_of_valence_states_at_300_K_per_cm3": 3.8e+20, "valence_top_at": "near k = (0.55, 0, 0)", "distance_to_the_next_valence_band_eV": 0.25}, "structure": {"cell": {"a": 5.933, "c": 9.574}, "sites": [["Mg", "4d", 0, 0.5, 0.25], ["Ge", "2a", 0, 0, 0], ["S", "8i", 0.2275, 0.2275, 0.1175]], "relaxed_in": "r²SCAN", "starting_structure": "a calculated one from the Alexandria database"}, "ground_state": {"method": "r²SCAN", "program": "dft", "energy_above_hull_meV_per_atom": 58, "magnetic_order": "none"}, "notes_on_the_results": {"notes": ["The remaining notes are on the crystal's structure and ground state.", "The crystal lies 58 meV per atom above another structure of this formula, one from the Materials Project in space group Pnma."]}, "run_times": {"this_property": ["r²SCAN single point with band energies, 2 runs (7 atoms, 75 k-points): 6 s (bands at 1 k-point) and 8 s (bands at 40 k-points) on 4 vCPUs (AMD EPYC).", "r²SCAN single point with band energies, 4 runs (7 atoms, 75 k-points): from 8 s (bands at 243 k-points) to 13 s (bands at 249 k-points) on 16 vCPUs (AMD EPYC), summing to 44 s.", "BoltzTraP2, band interpolation and Boltzmann transport (7 atoms, 4 bands, 492 irreducible k-points): 7 s on 4 vCPUs (Intel Xeon).", "Together these used 13 vCPU-minutes."]}}